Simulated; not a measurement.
{"formula": "TaVO5", "space_group": "P4/n", "property": "phonon spectrum", "method": {"name": "harmonic phonons by finite displacements in r²SCAN", "program": "The DFT code for the forces and phonopy 4.13 for the interpolation, with our own scripts for the force constants and sums", "known_error": "In our tests of r²SCAN on insulators without moments, the highest optical frequency at Γ, without any longitudinal shift, was typically 1.3% from the measured one (91 crystals) and the entropy at 298 K 1.2% (62), with nine in ten within about 6 and 4%, but one soft polar mode was 30% too low."}, "notes": ["The force constants are from frozen waves at 6 distinct wavevectors, on a superlattice that is at least 7 Å across.", "The LO–TO splitting is from Born charges and ε∞ found by perturbation theory with r²SCAN.", "The optical frequencies at Γ are without the shift of the longitudinal modes.", "The sums over the modes are given whether or not the crystal survives to each temperature, and leave out anharmonicity and thermal expansion.", "An instability between the calculated wavevectors could be missed, as could a weak one to a uniform strain.", "The Debye temperature is that of a Debye spectrum with the same mean frequency, and can lie far from the usual one, which rests on the sound waves.", "The dispersion's lines are in the reciprocal axes of the conventional cell, and run from Γ up to the wave that doubles the primitive cell. A point with * is interpolated, which is least sure for the lowest branches, and can make a real mode imaginary. At ζ = 0 the longitudinal modes have their shift for that direction. On a superlattice under 10 Å across, a low mode with * can be off by half or more, as one was in our test of HfVGe. Here the interpolation may well make the lowest modes too soft.", "The values leave out spin–orbit coupling.", "The remaining notes are on the crystal's structure and ground state.", "In our tests on thirteen oxides of pentavalent V, the gap in r²SCAN was from 13% narrower than the measured one to 30% wider, and more often wider."], "caution": "Some of these results are doubtful; see the notes after them.", "structure": {"origin_choice": 2, "cell": {"a": 6.749, "c": 3.989}, "sites": [["Ta", "2c", 0.25, 0.25, 0.2886], ["V", "2a", 0.25, 0.75, 0], ["O", "2c", 0.25, 0.25, 0.7442], ["O", "8g", 0.0417, 0.719, 0.7636]], "relaxed_in": "r²SCAN", "starting_structure": "a calculated one from the Open Quantum Materials Database"}, "values": {"has_imaginary_modes": false, "highest_frequency_cm-1": 1040, "optical_frequencies_at_gamma_cm-1": [72, 72, 88, 125, 133, 175, 175, 181, 188, 188, 243, 243, 243, 243, 266, 284, 299, 299, 307, 307, 370, 372, 372, 387, 387, 399, 412, 424, 468, 660, 661, 742, 750, 750, 763, 763, 961, 986, 992], "highest_longitudinal_frequency_at_gamma_cm-1": 1028, "frequencies_at_zone_boundary_cm-1": {"Z": [52, 52, 75, 75, 105, 105, 115, 115, 144, 162, 171, 230, 236, 245, 245, 256, 256, 274, 284, 333, 333, 339, 351, 351, 356, 372, 391, 391, 401, 401, 448, 484, 738, 738, 742, 742, 752, 821, 904, 948, 1009, 1032], "X": [57, 57, 67, 67, 109, 109, 154, 154, 158, 158, 195, 195, 214, 214, 244, 244, 284, 284, 296, 296, 320, 320, 343, 343, 382, 382, 398, 398, 418, 418, 443, 443, 661, 661, 744, 744, 759, 759, 964, 964, 1019, 1019], "R": [81, 81, 85, 85, 121, 121, 140, 140, 166, 166, 204, 204, 220, 220, 255, 255, 281, 281, 321, 321, 326, 326, 363, 363, 371, 371, 381, 381, 411, 411, 460, 460, 740, 740, 747, 747, 795, 795, 933, 933, 1020, 1020], "M": [84, 84, 93, 93, 117, 117, 137, 137, 158, 158, 183, 183, 241, 241, 245, 245, 284, 284, 288, 288, 320, 320, 358, 358, 390, 390, 409, 409, 427, 427, 432, 432, 662, 662, 733, 733, 767, 767, 955, 955, 1040, 1040], "A": [85, 85, 92, 92, 144, 144, 150, 150, 175, 175, 191, 191, 238, 238, 259, 259, 303, 303, 312, 312, 328, 328, 332, 332, 395, 395, 396, 396, 415, 415, 442, 442, 747, 747, 758, 758, 786, 786, 932, 932, 1025, 1025]}, "dispersion_cm-1": {"(ζ, 0, 0)": {"ζ = 0": [0, 0, 0, 72, 72, 88, 125, 133, 175, 181, 188, 188, 199, 243, 243, 243, 266, 285, 294, 299, 307, 307, 330, 370, 372, 372, 387, 399, 412, 424, 439, 468, 660, 661, 742, 750, 763, 763, 961, 986, 992, 1013], "ζ = 1/4*": [33, 35, 56, 69, 90, 107, 137, 141, 170, 173, 185, 192, 198, 240, 243, 250, 264, 290, 291, 299, 310, 320, 330, 363, 374, 379, 386, 408, 413, 417, 439, 460, 660, 661, 738, 755, 758, 762, 961, 976, 996, 1025], "ζ = 1/2": [57, 57, 67, 67, 109, 109, 154, 154, 158, 158, 195, 195, 214, 214, 244, 244, 284, 284, 296, 296, 320, 320, 343, 343, 382, 382, 398, 398, 418, 418, 443, 443, 661, 661, 744, 744, 759, 759, 964, 964, 1019, 1019]}, "(ζ, ζ, 0)": {"ζ = 0": [0, 0, 0, 72, 72, 88, 125, 133, 175, 181, 188, 188, 199, 243, 243, 243, 266, 285, 294, 299, 307, 307, 330, 370, 372, 372, 387, 399, 412, 424, 439, 468, 660, 661, 742, 750, 763, 763, 961, 986, 992, 1013], "ζ = 1/4*": [48, 61, 72, 90, 95, 111, 134, 147, 158, 172, 173, 182, 216, 237, 244, 250, 274, 289, 291, 294, 320, 325, 332, 359, 380, 383, 389, 414, 416, 418, 438, 453, 660, 661, 739, 749, 758, 765, 960, 966, 1008, 1032], "ζ = 1/2": [84, 84, 93, 93, 117, 117, 137, 137, 158, 158, 183, 183, 241, 241, 245, 245, 284, 284, 288, 288, 320, 320, 358, 358, 390, 390, 409, 409, 427, 427, 432, 432, 662, 662, 733, 733, 767, 767, 955, 955, 1040, 1040]}, "(0, 0, ζ)": {"ζ = 0": [0, 0, 0, 72, 72, 88, 125, 133, 175, 175, 188, 188, 205, 243, 243, 243, 243, 266, 287, 299, 299, 307, 307, 370, 372, 372, 387, 387, 399, 412, 424, 485, 661, 742, 750, 750, 763, 763, 829, 961, 992, 1028], "ζ = 1/4*": [52, 52, 78, 78, 102, 140, 140, 141, 148, 148, 152, 160, 233, 233, 233, 247, 247, 276, 280, 329, 329, 341, 341, 349, 379, 380, 380, 386, 387, 387, 442, 488, 744, 744, 746, 753, 753, 755, 871, 953, 996, 1026], "ζ = 1/2": [52, 52, 75, 75, 105, 105, 115, 115, 144, 162, 171, 230, 236, 245, 245, 256, 256, 274, 284, 333, 333, 339, 351, 351, 356, 372, 391, 391, 401, 401, 448, 484, 738, 738, 742, 742, 752, 821, 904, 948, 1009, 1032]}}, "density_of_states": {"bin_width_cm-1": 100, "percent_of_modes": [9, 19, 16, 23, 9, 0, 1, 13, 0, 5, 4]}, "mean_frequency_cm-1": 396, "mean_frequency_by_element_cm-1": {"Ta": 167, "V": 428, "O": 436}, "debye_temperature_of_the_mean_frequency_K": 760, "widest_gap_cm-1": 172, "branch_groups": [{"branches": 32, "range_cm-1": [0, 488], "kinetic_energy_percent": {"O": 69, "Ta": 18, "V": 13}}, {"branches": 6, "range_cm-1": [660, 821], "kinetic_energy_percent": {"O": 73, "V": 26}}, {"branches": 4, "range_cm-1": [829, 1040], "kinetic_energy_percent": {"O": 92}}], "zero_point_energy_meV_per_atom": 73.7, "vibrational_free_energy_meV_per_atom": {"50 K": 73, "100 K": 72, "200 K": 62, "298 K": 46, "600 K": -40, "1000 K": -207}, "vibrational_entropy_J_per_K_mol_atoms": {"50 K": 1.5, "100 K": 5.1, "200 K": 12.9, "298 K": 19.5, "600 K": 33.9, "1000 K": 45.9}, "isochoric_heat_capacity_J_per_K_mol_atoms": {"50 K": 3.1, "100 K": 7.9, "200 K": 14.6, "298 K": 18.2, "600 K": 22.6, "1000 K": 24.0}, "isochoric_specific_heat_at_298_K_J_per_g_K": 0.409, "mean_on_site_force_constant_N_per_m": {"Ta": 480, "V": 764, "O": 250}, "rms_displacement_along_one_axis_at_298_K_Å": null, "rms_displacement_along_one_axis_at_0_K_Å": null, "rms_displacement_by_axis_at_298_K_Å": null}, "ground_state": {"method": "r²SCAN", "program": "dft", "energy_above_hull_meV_per_atom": 26, "magnetic_order": "none"}, "notes_on_the_results": {"notes": ["No mode is imaginary at the wavevectors that were calculated. Between them the interpolation dips to 13i cm⁻¹ in a few modes, which is probably its own error.", "The zone's boundary is listed only where a wave doubles the cell. The softest mode there has 42% of its kinetic energy on Ta, 35% on O and 22% on V, and moves the atoms mostly perpendicular to c.", "The displacements are unsettled and may be far off, and the sums at 50 to 200 K are less sure than the rest, since they rest on the longest waves, which the interpolation makes too soft.", "The remaining notes are on the crystal's structure and ground state.", "The crystal lies 26 meV per atom above another structure of this formula, a measured one (COD 1001386) in space group Pnma."]}, "run_times": {"this_property": ["r²SCAN single point (14 atoms, 128 k-points): 16 s on 4 vCPUs (AMD EPYC).", "r²SCAN single point, 52 runs: from 10 s (14 atoms, 128 k-points) to 33 s (28 atoms, 64 k-points) on 16 vCPUs (AMD EPYC), summing to 17 min.", "r²SCAN DFPT permittivity and Born charges with their ground state (14 atoms, 80 k-points, further k-points of its own for the field's response): 14 s on 16 vCPUs (AMD EPYC).", "phonopy, phonon spectrum and thermal properties from given force constants (14 atoms): 6 s on 4 vCPUs (Intel Xeon).", "phonopy, phonon density of states from given force constants (14 atoms): 3 s on 4 vCPUs (Intel Xeon).", "phonopy, phonon dispersion from given force constants (14 atoms): 1 s on 4 vCPUs (Intel Xeon).", "Together these used 4.6 vCPU-hours."]}}